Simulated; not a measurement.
{"formula": "Mg2SbN3", "space_group": "Cmc2_1", "property": "core-level binding energy in X-ray photoemission", "of": {"line": "Mg 2p3/2"}, "method": {"name": "HSE06 without the valence electrons' spin–orbit coupling, with a core electron taken out of one atom in a supercell of 72 atoms, and the valence electrons relaxed (ΔSCF)", "program": "dft", "known_error": "In our tests without moments, this calculation in HSE06 missed 25 measured lines of B to Ti by 0.45 eV on average, mostly on the low side."}, "notes": ["The hole leaves the supercell charged. The DFT code adds 0.42 eV for its periodic images, with the electrons' permittivity of 4.8 to 5.3 that it gives in r²SCAN.", "Counted from the valence band's top, an energy tells as much of that top as of the atom's charge, and a spectrum that is counted from the Fermi level would lie higher.", "The energies are the calculation's own, with no measured line to set their scale. In the supercell, the DFT code's search for a lower state of the electrons was off. Satellites, vibrations and surfaces are left out.", "The remaining notes are on the crystal's structure and ground state.", "The gap in r²SCAN is typically 20 to 30% too narrow, by our tests."], "values": {"binding_energy_from_the_valence_band_top_eV": 47.28, "counted_from": "the valence band's top"}, "structure": {"cell": {"a": 10.257, "b": 5.897, "c": 5.357}, "sites": [["Mg", "8b", 0.1703, 0.1622, 0], ["Sb", "4a", 0, 0.3244, 0.4942], ["N", "4a", 0, 0.347, 0.8752], ["N", "8b", 0.1606, 0.1745, 0.3893]], "relaxed_in": "r²SCAN", "starting_structure": "a calculated one from the Materials Project"}, "ground_state": {"method": "r²SCAN", "program": "dft", "energy_above_hull_meV_per_atom": 0, "magnetic_order": "none"}, "notes_on_the_results": {"notes": ["The same calculation in plain r²SCAN gives 49.16 eV. Part of that difference is the core's own, and alike in all of the element's crystals.", "The remaining notes are on the crystal's structure and ground state.", "An estimate puts this formula's other structure higher. It rests on a stored DFT result in the DFT code's r²SCAN+rVV10, shifted by a fit to the scale of the DFT code's r²SCAN. Only the shift depends on a structure that a learned potential relaxed."]}, "run_times": {"this_property": ["HSE06 single point (12 atoms, 48 k-points): 22 s on 16 vCPUs (AMD EPYC).", "r²SCAN DFPT permittivity and Born charges with their ground state (12 atoms, 120 k-points, further k-points of its own for the field's response): 28 s on 16 vCPUs (AMD EPYC).", "pydefect, image-charge correction: 2 s on 4 vCPUs (AMD EPYC).", "HSE06 ΔSCF core-level binding energy from a ground state and a spin-polarised core-hole run (72 atoms, 8 k-points): 43 min on 32 vCPUs (AMD EPYC).", "r²SCAN single point (12 atoms, 48 k-points): 7 s on 4 vCPUs (AMD EPYC).", "r²SCAN ΔSCF core-level binding energy from a ground state and a spin-polarised core-hole run (72 atoms, 8 k-points): 1.9 min on 16 vCPUs (Intel Xeon).", "Together these used 23 vCPU-hours."]}}